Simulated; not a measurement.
{"formula": "Sc4PBr5", "space_group": "C2/m", "property": "band gap", "method": {"name": "HSE06, without phonons or spin–orbit coupling", "program": "dft", "known_error": "In our tests HSE06 closed several narrow gaps, of up to 0.3 eV, and an optical one of 0.75 eV. A zero can also be false where the real crystal has a lower symmetry."}, "notes": ["The calculation keeps the crystal's symmetry, so it could miss a gap that needs orbitals or charges to order, or atoms to pair."], "structure": {"cell": {"a": 16.909, "b": 3.774, "c": 7.716, "beta": 103.22}, "sites": [["Sc", "4i", 0.1476, 0, 0.0786], ["Sc", "4i", 0.4988, 0, 0.7845], ["P", "2a", 0, 0, 0], ["Br", "2c", 0, 0, 0.5], ["Br", "4i", 0.3284, 0, 0.1659], ["Br", "4i", 0.3323, 0, 0.6628]], "relaxed_in": "r²SCAN+rVV10", "starting_structure": "a calculated one from the Alexandria database"}, "values": {"band_gap_eV": 0.0}, "ground_state": {"method": "r²SCAN+rVV10", "program": "dft", "energy_above_hull_meV_per_atom": 13, "band_gap_eV": 0.0, "magnetic_order": "none"}, "run_times": {"this_property": ["HSE06 single point with band energies (10 atoms, 80 k-points, bands at 10 k-points): 40 s on 16 vCPUs (Intel Xeon)."]}}